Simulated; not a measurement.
{"formula": "Sc5Mo", "space_group": "Cm", "property": "orbital make-up of the electronic states", "method": {"name": "r²SCAN, with Löwdin's projections of the states", "program": "our DFT code", "known_error": "In our tests on 61 crystals, our DFT code and VASP agreed within 0.05 eV on a centre and 1 point on a share nine times in ten, but another choice of orbitals often changes a share by 10 to 60% of itself, and typically moves a centre by 0.1 eV, or by 0.3 for an early metal's d and 0.7 for a metal's p."}, "notes": ["Our DFT code projects the states on free atoms' orbitals, made orthogonal by Löwdin's method, and our own script averages over energy, so counts and shares are approximate.", "A shell's centre is the mean energy of the middle 80% of its filled states, over all its element's atoms, and its marks are the means around their 10% and 90% points. Its count includes its share of the bonds, so a formally empty shell has one too.", "Energies are from the Fermi level, and states are counted down to −17 eV. A shell may have gaps between its marks, so its centre is a mean and needn't be a level. Weight in a distant band can pull a mark far out, and the centre too.", "Densities of states are of both spins, and are converged to about 5%, except beside narrow peaks and in dips. Those at the Fermi level are averaged over about 0.1 eV, so beside a steep edge they take in its tail.", "The rest of the states lies in shells that aren't named, such as most elements' outer s, or in no orbital, as between the atoms. Most metals' empty p shells aren't projected on, so their neighbours' counts and shares take in part of that weight.", "The d shell of Sc is wide enough to take in part of the neighbours' states, so its weight in the filled states and at the Fermi level can be too high."], "caution": "The crystal's structure or ground state is in some doubt; see the notes after the results.", "structure": {"cell": {"a": 11.313, "b": 3.55, "c": 7.202, "beta": 108.33}, "sites": [["Sc", "2a", 0, 0, 0], ["Sc", "2a", -0.0051, 0, 0.579], ["Sc", "2a", 0.2809, 0, 0.7263], ["Sc", "2a", 0.3288, 0, 0.1768], ["Sc", "2a", 0.6549, 0, 0.3423], ["Mo", "2a", 0.6598, 0, 0.924]], "relaxed_in": "r²SCAN", "starting_structure": "a calculated one from the Alexandria database"}, "values": {"filled_shells": {"Sc 3d": {"electrons_per_atom": 1.8, "centre_eV": -1.01, "lower_mark_eV": -2.2, "upper_mark_eV": -0.2}, "Mo 4d": {"electrons_per_atom": 5.7, "centre_eV": -1.22, "lower_mark_eV": -2.2, "upper_mark_eV": -0.4}}, "states_at_the_fermi_level_per_eV_per_atom": 0.7, "mean_states_per_eV_per_atom_in_ranges_from_the_fermi_level": {"−1.5 to 0 eV": 1.3, "−0.3 to 0 eV": 1.31, "0 to 0.3 eV": 0.84, "0 to 1.5 eV": 1.25}, "shares_at_the_fermi_level_percent": {"Sc 3d": 72, "Mo 4d": 9, "the rest": 19}, "states_at_the_fermi_level_per_eV_per_atom_of_its_element": {"Sc 3d": 0.6, "Mo 4d": 0.39}}, "ground_state": {"method": "r²SCAN", "program": "our DFT code", "energy_above_hull_meV_per_atom": 116, "magnetic_order": "antiferromagnetic", "kind_of_order_is_decided_in_this_method": false}, "notes_on_the_results": {"notes": ["Within 1.5 eV of the Fermi level the density of states, per eV and atom and averaged over about 0.1 eV, is highest (1.60) at −0.30 eV. It stays above half of that from −2.28 to −0.03 eV, which reaches beyond those 1.5 eV. Within 1.5 eV of the Fermi level it is lowest (0.67) at +0.05 eV.", "The remaining notes are on the crystal's structure and ground state.", "The magnetic order is undecided, since the lowest states are too close to rank with confidence. DFT often gives a metal weak moments that the real one lacks, so this one's may not be real."]}, "run_times": {"this_property": ["Our DFT code, r²SCAN single point with density of states (12 atoms, 11×11×11 k-mesh, 19×19×19 k-mesh for the density of states, spin-polarised): 13 min on 16 vCPUs (Intel Xeon)."]}}